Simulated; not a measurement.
{"formula": "NiS2", "space_group": "Pa-3", "property": "relaxed structure and ground state", "method": {"name": "PBE+U (U = 6.2 eV on Ni)", "program": "dft", "in_general": "The crystal is relaxed with density functional theory in a plane-wave PAW code, using PBE+U, with spin. That is PBE, a GGA functional, with Dudarev's U of 2.4 eV on V, 2.8 eV on Cr, 3.9 eV on Mn, 3.5 eV on Fe, 3.32 eV on Co, 6.2 eV on Ni, 4.38 eV on Mo and 6.2 eV on W. DFT starts from a learned potential's guess (PET-MAD or PET-OMat) where that lies near the starting structure, and from the starting structure too where the guess goes far. A few collinear magnetic orders are tried wherever a moment survives, and the relaxation keeps the starting symmetry unless such an order, or an order of the orbitals, lowers it. All this is at 0 K, for perfectly ordered crystals, without zero-point energy, spin–orbit coupling or long-range dispersion forces. Each U acts on the metal's d orbitals, made orthogonal to its neighbours' orbitals. The values are those that Wang et al. use (2021, Sci. Rep. 11, 15496), but we refitted V's, Cr's and Fe's to measured enthalpies, since theirs act on other orbitals and are too strong on these. With a U the d electrons can settle in several states, so the DFT code searches for the lowest within the cell. Where its orbitals have less symmetry than the crystal, the atoms are free to follow.", "caveats": ["The U was chosen for oxides and halides. In our tests with r²SCAN and its own U on 17 magnetic insulators of Cr to Ni with S, Se or Te, the gaps missed the measured ones by 0.6 eV on average with that U, and by 0.7 without. Those of Cr and Mn stayed too narrow, and those of FePS₃, La₂Co₂O₃Se₂ and NiS₂ became about 1 eV too wide. It also gave gaps of about 1.5 eV to NiS, which is probably a metal (Panda et al., arXiv:1311.7443), and to FeS as it relaxed from NiS's structure, though its real form has 0.04 (quoted by Ricci and Bousquet, arXiv:1511.01327)."]}, "notes": ["The U was chosen for oxides and halides. In our tests with r²SCAN and its own U on 17 magnetic insulators of Cr to Ni with S, Se or Te, the gaps missed the measured ones by 0.6 eV on average with that U, and by 0.7 without. Those of Cr and Mn stayed too narrow, and those of FePS₃, La₂Co₂O₃Se₂ and NiS₂ became about 1 eV too wide. It also gave gaps of about 1.5 eV to NiS, which is probably a metal (Panda et al., arXiv:1311.7443), and to FeS as it relaxed from NiS's structure, though its real form has 0.04 (quoted by Ricci and Bousquet, arXiv:1511.01327)."], "structure": {"cell": {"a": 5.83}, "sites": [["Ni", "4a", 0, 0, 0], ["S", "8c", 0.3969, 0.3969, 0.3969]], "relaxed_in": "PBE+U (U = 6.2 eV on Ni)", "starting_structure": "a measured one from the Crystallography Open Database", "before_relaxation": {"space_group": "Pa-3", "cell": {"a": 5.686}, "sites": [["Ni", "4a", 0, 0, 0], ["S", "8c", 0.3948, 0.3948, 0.3948]]}}, "values": {"volume_Å3_per_atom": 16.52, "density_g_per_cm3": 4.12, "band_gap_eV": 1.48, "least_direct_gap_eV": 1.65, "magnetic_order": "antiferromagnetic", "net_spin_moment_μB_per_formula_unit": 0.0, "largest_atomic_spin_moment_μB": 1.51}, "measured": ["Measured at 295 K: a = 5.686 Å (Zeitschrift für Kristallographie 186, 213, 1989; COD 9008392). The relaxed volume is 7.8% larger. In the measured cell, the relaxed fractional coordinates put every atom within 0.03 Å of its measured place."], "notes_on_the_results": {"notes": ["Relaxed NiS₂: space group Pa-3, 12 atoms in the primitive cell, 16.52 Å³ per atom, 4.12 g/cm³", "Neighbours: Ni has 6 S at 2.47 Å [NiS₆ octahedron, angles 87 to 93°]. S has 1 S at 2.08 Å and 3 Ni at 2.47 Å.", "Formation energy: not given, since in PBE+U it is measured from an energy of Ni fitted to oxides and halides, which may not hold here. In our tests in r²SCAN+U such fitted energies put FeS₂, MoS₂, VN, WC and NiAl 0.3 to 0.6 eV per atom above their measured enthalpies.", "Energy above competing phases: not given, for the same reason.", "Magnetism: antiferromagnetic, with no net moment. Spins are opposed in half of the Ni–Ni pairs at 4.12 Å and in all at 5.83 Å. The moments within atomic spheres, whose radii are about 0.4 of each atom's shortest bond and so grow with it, are Ni ±1.51; S ±0.10 and ±0.03 μB.", "This is the lowest state found from eight collinear starts. On the structure relaxed from parallel spins, rougher runs with fewer k-points give the states these energies in meV per Ni, by the share of Ni–Ni pairs that are opposed: this order (half at 4.13 Å and all at 5.84 Å), −50; 2/3 at 4.13 Å and 1/3 at 5.84 Å, −49; half at 4.13 Å and 2/3 at 5.84 Å, −45; 2/3 at 4.13 Å and none at 5.84 Å, −45; parallel, 0. With each relaxed and with the full k-points, this state lies 51 meV per Ni below parallel spins. The list leaves out further states, from −34 up.", "Occupations of the d shells' natural orbitals, out of 1 for each spin, with U = 6.2 eV on Ni: Ni, majority 0.99 × 5 and minority 0.99 × 3, 0.26, 0.25.", "Band gap (PBE+U): 1.48 eV, indirect. The least direct gap is 1.65 eV. That is in the zone of the magnetic cell, which is twice as large as the crystal's primitive cell and folds its bands."], "on_the_method": {"caveats": ["Formation energy: not given, since in PBE+U it is measured from an energy of Ni fitted to oxides and halides, which may not hold here. In our tests in r²SCAN+U such fitted energies put FeS₂, MoS₂, VN, WC and NiAl 0.3 to 0.6 eV per atom above their measured enthalpies."]}}, "run_times": {"this_calculation": ["PBE+U single point, 14 runs: from 6 s (12 atoms, 54 k-points, light settings) to 82 s (24 atoms, 64 k-points, spin-polarised, light settings) on 4 vCPUs (Intel Xeon), summing to 6.6 min.", "PBE+U single point, 3 runs (spin-polarised): from 10 s (24 atoms, 54 k-points, light settings) to 18 s (24 atoms, 5×5×5 k-mesh) on 16 vCPUs (AMD EPYC), summing to 42 s.", "PBE+U search for the lowest filling of the orbitals (12 atoms, 3×3×3 k-mesh, spin-polarised, light settings): 52 s on 4 vCPUs (Intel Xeon).", "PBE+U relaxation, 3 runs (spin-polarised): from 25 s (24 atoms, 3×3×3 k-mesh, 5 steps) to 79 s (12 atoms, 250 k-points, 6 steps) on 16 vCPUs, summing to 2.2 min.", "PBE+U single point with band energies, 2 runs (24 atoms, 5×5×5 k-mesh, spin-polarised): 43 s (bands at 43 k-points) and 44 s (bands at 29 k-points) on 16 vCPUs (Intel Xeon).", "Together these used 99 vCPU-minutes."]}}